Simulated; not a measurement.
{"formula": "Mn2PtSb6", "space_group": "P-31m", "property": "electric field gradients and quadrupole couplings", "method": {"name": "r²SCAN", "program": "dft", "known_error": "These runs use the DFT code's usual PAW data, as the ground state did."}, "notes": ["The gradients are for atoms at rest. Vzz is the tensor's principal value of largest size. A coupling is the size of eQVzz/h, for the isotope's tabulated quadrupole moment Q (Stone, IAEA, INDC(NDS)-0833, 2021).", "Spin–orbit coupling is left out, which can move the gradients at and beside Pt and Sb. In our tests it moved some heavy elements' by next to nothing, and Bi's in Bi₂Se₃ by over half.", "We haven't compared a gradient at Pt with measurement, so the known error doesn't cover it.", "The gradients are those of the magnetic state, whose order, uneven filling of the orbitals or slight distortion can give a site a gradient or an asymmetry that the structure's symmetry forbids. Where it makes a site's atoms differ, the largest is given. An NQR line leaves out the hyperfine field of that order, which would split it.", "The remaining notes are on the crystal's structure and ground state.", "r²SCAN can give a metal moments that are too large, or that the real one lacks, and can choose the wrong order."], "caution": "Some of these results are doubtful; see the notes after them.", "structure": {"cell": {"a": 6.813, "c": 5.404}, "sites": [["Mn", "2c", "1/3", "2/3", 0], ["Pt", "1b", 0, 0, 0.5], ["Sb", "6k", 0.3595, 0, 0.283]], "relaxed_in": "r²SCAN", "starting_structure": "a calculated one from the Alexandria database"}, "values": {"sites": {"Mn": {"Vzz_1e21_V_per_m2": -1.04, "asymmetry": 0.0, "isotope": "55Mn", "quadrupole_coupling_size_MHz": 8.26, "highest_NQR_line_MHz": 2.48}, "Pt": {"Vzz_1e21_V_per_m2": -2.4, "asymmetry": 0.0, "Vzz_axis": "along c"}, "Sb": {"Vzz_1e21_V_per_m2": 17.9, "asymmetry": 0.79, "isotope": "121Sb", "quadrupole_coupling_size_MHz": 235, "highest_NQR_line_MHz": 64.3}}}, "ground_state": {"method": "r²SCAN", "program": "dft", "energy_above_hull_meV_per_atom": 137, "magnetic_order": "antiferromagnetic"}, "notes_on_the_results": {"notes": ["By Löwdin's projections in the DFT code, Pt's d orbitals hold 8.99 electrons, and dxy + dx²−y² − (dxz + dyz)/2 − dz² is −0.16, with z along the axis of Vzz. These counts move charge from anions to cations, so they compare only between sites with like neighbours, and to about 0.03 electron. A positive imbalance makes Vzz more positive, but uneven p orbitals, which aren't counted, often outweigh it.", "The gradient at Pt is what is left of large parts that cancel.", "At Mn and Sb, a coarser mesh of k-points may change the gradient by up to a quarter, or by 0.04 × 10²¹ V/m² where it is small."]}, "run_times": {"this_property": ["r²SCAN single point with electric field gradients (18 atoms, 600 k-points, spin-polarised): 67 s on 16 vCPUs (Intel Xeon).", "r²SCAN single point with electric field gradients on a coarser k-mesh as a check (18 atoms, 320 k-points, spin-polarised): 1.8 min on 16 vCPUs (Intel Xeon).", "r²SCAN single point (18 atoms, 320 k-points, spin-polarised): 28 s on 16 vCPUs (AMD EPYC).", "Together these used 54 vCPU-minutes."]}}